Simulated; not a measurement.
{"formula": "CeNiGe", "space_group": "P6_3/mmc", "property": "electric field gradients and quadrupole couplings", "method": {"name": "r²SCAN", "program": "our DFT code", "known_error": "In our tests on 74 crystals, none a known magnet or with a U, 83 quadrupole couplings lay typically 10% from the measured ones, but small ones can be far off, and in four salts with nearly degenerate d orbitals Fe's Mössbauer splittings were mostly 1.6 to 3 times too large."}, "notes": ["The gradients are for atoms at rest. Vzz is the tensor's principal value of largest size. A coupling is the size of eQVzz/h, for the isotope's tabulated quadrupole moment Q (Stone, IAEA, INDC(NDS)-0833, 2021).", "Spin–orbit coupling is left out, which can move the gradients at and beside Ce. In our tests it moved some heavy elements' by next to nothing, and Bi's in Bi₂Se₃ by over half.", "The gradient at Ni is less sure than the known error says. In our repeats of gradients over 0.3 × 10²¹ V/m² that passed our other checks, our DFT code's and VASP's sizes differed by over a quarter at 17 of 48 sites of Ni and 12 of 44 of Ir, against 4% of all others.", "The gradients are those of the magnetic state, whose order, uneven filling of the orbitals or slight distortion can give a site a gradient or an asymmetry that the structure's symmetry forbids. Where it makes a site's atoms differ, the largest is given. An NQR line leaves out the hyperfine field of that order, which would split it.", "The remaining notes are on the crystal's structure and ground state.", "r²SCAN leaves the 4f electron of trivalent Ce at the Fermi level, which can make an insulator a metal. A partly filled 4f shell has several states in r²SCAN, and a calculation can end in one that is up to 0.1 eV per atom above the lowest.", "In our tests on intermetallic compounds and pnictides of trivalent Ce, HSE06 closed so narrow a gap in about half, and widened it in most others. So the gap in r²SCAN can be too wide as well as too narrow, and the crystal may be a metal.", "r²SCAN can choose the wrong magnetic order, or give one to a crystal that really has none."], "values": {"sites": {"Ce": {"Vzz_1e21_V_per_m2": null}, "Ni": {"Vzz_1e21_V_per_m2": 6.56, "asymmetry": 0.02, "isotope": "61Ni", "quadrupole_coupling_size_MHz": 25.7, "highest_NQR_line_MHz": 12.8}, "Ge": {"Vzz_1e21_V_per_m2": 2.08, "asymmetry": 0.07, "Vzz_axis": "along c", "isotope": "73Ge", "quadrupole_coupling_size_MHz": 9.84, "highest_NQR_line_MHz": 1.64}}}, "structure": {"cell": {"a": 4.17, "c": 7.67}, "sites": [["Ce", "2a", 0, 0, 0], ["Ni", "2c", "1/3", "2/3", 0.25], ["Ge", "2d", "1/3", "2/3", 0.75]], "relaxed_in": "r²SCAN", "starting_structure": "a measured one from the Crystallography Open Database"}, "ground_state": {"method": "r²SCAN", "program": "our DFT code", "energy_above_hull_meV_per_atom": 0, "magnetic_order": "antiferromagnetic"}, "notes_on_the_results": {"notes": ["In 10²¹ V/m², Vzz comes out as −3.19 (asymmetry 0.39) at Ce. That isn't given as a value, since the f shell may be partly filled, and this calculation can't be relied on for which of its orbitals are filled.", "By Löwdin's projections, Ge's p orbital along the axis of Vzz holds 1.07 electrons, and the two across it 1.08 each on average. These counts move charge from anions to cations, so they compare only between sites with like neighbours, and to about 0.03 electron. In our tests an imbalance of under 0.2 electron followed the gradient poorly.", "The remaining notes are on the crystal's structure and ground state.", "The crystal's relaxation began in space group Pnma with 12 atoms in the primitive cell, and ended within 0.03 Å of the higher symmetry of space group P6_3/mmc."]}, "run_times": {"this_property": ["Our DFT code, r²SCAN single point with electric field gradients (12 atoms, 168 k-points, spin-polarised): 15 min on 4 vCPUs (Intel Xeon).", "Our DFT code, r²SCAN single point (12 atoms, 168 k-points, spin-polarised): 12 min on 4 vCPUs (Intel Xeon).", "Together these used 1.8 vCPU-hours."]}}